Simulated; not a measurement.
{"formula": "NiGa5", "space_group": "I4/mcm", "property": "surface energy and work function", "of": {"face": "(1 0 1)", "termination": "half a plane of Ga, with Ga at 1.08 Å beneath it as cut"}, "method": {"name": "r²SCAN on a slab", "program": "dft", "known_error": "In our r²SCAN tests, work functions were 0.2 eV too low on average and up to 0.7 (37 faces of 16 crystals), and five elements' mean surface energies within 21% of measurement; compounds' are untested."}, "notes": ["The slab has no spin, so any moment that Ni would take up at the face is left out.", "The surface stress is rough: in our test on one face of a metal, it went from 0.8 to 1.9 N/m with the mesh and the thickness.", "The cut leaves half of one plane on each side, and a face that ends in a whole plane can have very different values.", "The cut breaks 27.8 Ga–Ga (2.67 to 2.79 Å) and 13.9 Ni–Ga (2.40 to 2.60 Å) bonds per nm², for the two new faces together.", "The slab is bare and stoichiometric. A learned potential (PET-OMat) chose its cut and starting positions, from which r²SCAN relaxed it. A reconstruction may have been missed, and no other thickness was tried."], "caution": "Some of these results are doubtful; see the notes after them.", "structure": {"cell": {"a": 6.276, "c": 9.604}, "sites": [["Ni", "4a", 0, 0, 0.25], ["Ga", "4c", 0, 0, 0], ["Ga", "16l", 0.1505, 0.6505, 0.1431]], "relaxed_in": "r²SCAN", "starting_structure": "a calculated one from the Materials Project", "slab": {"atoms": 48, "thickness_A": 10.5, "surface_cell": {"a": 6.54, "b": 11.02, "gamma": 92.7}}}, "values": {"surface_energy_J_per_m2": 0.89, "work_function_eV": 4.39, "tensile_surface_stress_averaged_over_directions_N_per_m": 1.7, "outer_atoms_move_out_from_slab_middle_A": {"Ga": {"least": -0.42, "greatest": -0.21}}}, "ground_state": {"method": "r²SCAN", "program": "dft", "energy_above_hull_meV_per_atom": 35, "magnetic_order": "none"}, "notes_on_the_results": {"notes": ["Relaxing moves Ga atoms by up to 1.3 Å, so the values are of a face that has rearranged, and may no longer end as it was cut.", "Another cut of this face gives 0.89 J/m²."]}, "run_times": {"this_property": ["The learned potential PET-OMat, first guess at the structure, which DFT may not use (12 atoms): 10 s on 4 vCPUs (Intel Xeon).", "The learned potential PET-OMat, screening and relaxations of candidate slabs, 3 runs (at most 112 atoms): from 97 s (1 face) to 7.9 min (12 faces) on 16 vCPUs (AMD EPYC), summing to 11 min.", "r²SCAN relaxation in a fixed cell (36 atoms, 36 k-points, cell with vacuum, 5 steps): 1.7 min on 4 vCPUs (AMD EPYC).", "r²SCAN relaxation in a fixed cell (48 atoms, 24 k-points, cell with vacuum, 7 steps): 94 s on 16 vCPUs (AMD EPYC).", "r²SCAN single point, 3 runs: from 65 s (12 atoms, 1,215 k-points) to 4.6 min (24 atoms, 585 k-points) on 4 vCPUs, summing to 7.8 min.", "r²SCAN single point (48 atoms, 45 k-points, cell with vacuum): 56 s on 16 vCPUs (AMD EPYC).", "r²SCAN relaxation in a fixed cell (48 atoms, 24 k-points, cell with vacuum, 15 steps): 3.1 min on 16 vCPUs (AMD EPYC).", "r²SCAN relaxation in a fixed cell, 2 runs (36 atoms, 36 k-points, cell with vacuum): 83 s (6 steps) and 2.3 min (5 steps) on 4 vCPUs.", "r²SCAN single point (48 atoms, 45 k-points, cell with vacuum): 94 s on 16 vCPUs (AMD EPYC).", "r²SCAN single point, 3 runs: from 1.9 min (12 atoms, 1,134 k-points) to 6.5 min (36 atoms, 81 k-points, cell with vacuum) on 4 vCPUs, summing to 10 min.", "Together these used 6.5 vCPU-hours.", "These runs were for 5 cuts of its faces together."]}}